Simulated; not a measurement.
{"formula": "CaIr2Ge4", "space_group": "Pnma", "property": "electric field gradients and quadrupole couplings", "method": {"name": "r²SCAN", "program": "dft", "known_error": "These runs use's own PAW data, which differ from the ground state's."}, "notes": ["The gradients are for atoms at rest. Vzz is the tensor's principal value of largest size. A coupling is the size of eQVzz/h, for the isotope's tabulated quadrupole moment Q (Stone, IAEA, INDC(NDS)-0833, 2021). A site's number counts its element's sites in the structure's order.", "Spin–orbit coupling is left out, which can move the gradients at and beside Ir. In our tests it moved some heavy elements' by next to nothing, and Bi's in Bi₂Se₃ by over half."], "caution": "Some of these results are doubtful; see the notes after them.", "structure": {"cell": {"a": 17.246, "b": 4.176, "c": 6.688}, "sites": [["Ca", "4c", 0.1427, 0.25, 0.003], ["Ir", "4c", 0.2118, 0.25, 0.5152], ["Ir", "4c", 0.4661, 0.25, 0.7552], ["Ge", "4c", 0.0667, 0.25, 0.4701], ["Ge", "4c", 0.308, 0.25, 0.2259], ["Ge", "4c", 0.3172, 0.25, 0.8021], ["Ge", "4c", 0.4652, 0.25, 0.3704]], "relaxed_in": "r²SCAN", "starting_structure": "a calculated one from the Alexandria database"}, "values": {"sites": {"Ca": {"Vzz_1e21_V_per_m2": 1.59, "asymmetry": 0.48, "isotope": "43Ca", "quadrupole_coupling_size_MHz": 1.57, "highest_NQR_line_MHz": 0.328}, "Ir1": {"Vzz_1e21_V_per_m2": 3.93, "asymmetry": 0.73, "Vzz_axis": "towards a neighbouring Ge", "isotope": "191Ir", "quadrupole_coupling_size_MHz": 77.5, "highest_NQR_line_MHz": 42.0}, "Ir2": {"Vzz_1e21_V_per_m2": 2.3, "asymmetry": 0.57, "Vzz_axis": "at 27° to its shortest bond (to Ge)", "isotope": "191Ir", "quadrupole_coupling_size_MHz": 45.4, "highest_NQR_line_MHz": 23.9}, "Ge1": {"Vzz_1e21_V_per_m2": -5.25, "asymmetry": 0.63, "isotope": "73Ge", "quadrupole_coupling_size_MHz": 24.9, "highest_NQR_line_MHz": 4.01}, "Ge2": {"Vzz_1e21_V_per_m2": 9.42, "asymmetry": 0.31, "isotope": "73Ge", "quadrupole_coupling_size_MHz": 44.7, "highest_NQR_line_MHz": 7.39}, "Ge3": {"Vzz_1e21_V_per_m2": 3.77, "asymmetry": 0.16, "isotope": "73Ge", "quadrupole_coupling_size_MHz": 17.8, "highest_NQR_line_MHz": 2.97}, "Ge4": {"Vzz_1e21_V_per_m2": 8.46, "asymmetry": 0.32, "isotope": "73Ge", "quadrupole_coupling_size_MHz": 40.1, "highest_NQR_line_MHz": 6.63}}}, "ground_state": {"method": "r²SCAN", "program": "dft", "energy_above_hull_meV_per_atom": 17, "magnetic_order": "none"}, "notes_on_the_results": {"notes": ["At Ir1, a coarser mesh of k-points changes the gradient by 5%.", "At Ir2, a coarser mesh of k-points changes the gradient by 11%.", "By Löwdin's projections in the DFT code, Ir1's d orbitals hold 8.08 electrons, and dxy + dx²−y² − (dxz + dyz)/2 − dz² is −0.02, with z along the axis of Vzz; Ir2's d orbitals hold 8.07 electrons, and dxy + dx²−y² − (dxz + dyz)/2 − dz² is 0.00, with z along the axis of Vzz. These counts move charge from anions to cations, so they compare only between sites with like neighbours, and to about 0.03 electron. A positive imbalance makes Vzz more positive, but uneven p orbitals, which aren't counted, often outweigh it.", "The gradient at Ir1 and Ir2 is less sure than the known error says.", "At Ca, Ge1, Ge2, Ge3 and Ge4, a coarser mesh of k-points may change the gradient by up to a quarter, or by 0.04 × 10²¹ V/m² where it is small."]}, "run_times": {"this_property": ["r²SCAN single point with electric field gradients (28 atoms, 192 k-points): 4.0 min on 4 vCPUs (Intel Xeon).", "r²SCAN single point with electric field gradients on a coarser k-mesh as a check (28 atoms, 120 k-points): 2.7 min on 4 vCPUs (Intel Xeon).", "r²SCAN single point (28 atoms, 180 k-points): 55 s on 16 vCPUs (AMD EPYC).", "Together these used 41 vCPU-minutes."]}}